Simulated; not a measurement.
{"formula": "CuScS2", "space_group": "P2/m", "property": "band gap", "method": {"name": "HSE06, without phonons or spin–orbit coupling, but for the values that name the coupling", "program": "dft", "known_error": "In our tests on 80 compounds of Cu or Ag, HSE06 missed the measured gap by 0.35 eV on average, and was usually too narrow."}, "notes": ["Coordinates of k are in the reciprocal axes of the conventional cell."], "values": {"band_gap_eV": 1.66, "gap_type": "indirect", "valence_top_at": "Γ", "conduction_bottom_at": "zone-boundary point k = (0.5, 0.5, −0.5)", "least_direct_gap_eV": 2.19, "least_direct_gap_at": "Γ", "band_gap_with_spin_orbit_eV": 1.66}, "measured": ["Measured on ScCuS2 (P3m1): band gap 2.05 eV (powder, diffuse reflection spectroscopy).", "Measured on ScCuS2 (P3m1): band gap 1.8 eV (optical absorption).", "Measured on ScCuS2 (P3m1): smallest direct gap 2.3 eV (optical absorption)."], "structure": {"cell": {"a": 6.049, "b": 3.728, "c": 6.44, "beta": 90.01}, "sites": [["Cu", "2m", 0.3839, 0, 0.3239], ["Sc", "1a", 0, 0, 0], ["Sc", "1f", 0, 0.5, 0.5], ["S", "2m", 0.238, 0, 0.667], ["S", "2n", 0.2416, 0.5, 0.165]], "relaxed_in": "r²SCAN", "starting_structure": "a calculated one from the Alexandria database"}, "ground_state": {"method": "r²SCAN", "program": "dft", "energy_above_hull_meV_per_atom": 0, "band_gap_eV": 0.9, "magnetic_order": "none"}, "notes_on_the_results": {"notes": ["Spin–orbit coupling doesn't change the gap in r²SCAN on this structure, and so is taken not to change HSE06's."]}, "run_times": {"this_property": ["HSE06 single point with band energies (8 atoms, 108 k-points, bands at 3 k-points): 15 s on 16 vCPUs (AMD EPYC).", "r²SCAN+SOC single point with band energies (8 atoms, 90 k-points, with a search for the band edges over many further k-points): 8 s on 16 vCPUs (AMD EPYC).", "Together these used 6.1 vCPU-minutes.", "Of these, the runs added for a study of the band edges with spin–orbit coupling (methods run: r²SCAN+SOC) used 2.1 vCPU-minutes.", "A calculation may also rest on runs that weren't added for it."]}}